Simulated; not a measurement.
{"formula": "BaNdInO4", "space_group": "P2_1/c", "property": "elastic stiffness", "method": {"name": "r²SCAN, from the stresses under strains of about 1% with the atoms relaxed, at 0 K", "program": "our DFT code", "known_error": "In our tests of r²SCAN on semiconductors and insulators without moments, the bulk modulus was typically 6% from the measured one (167 crystals), and the shear modulus 4%, mostly too high (57)."}, "notes": ["The constants are the independent ones, in Voigt's notation, with x along a and y in the plane of a and b.", "The first three moduli are a polycrystal's, as Hill's means of Reuss's and Voigt's bounds, and they give the sound speeds and the Debye temperature. The hydrostatic bulk modulus is a single crystal's, in the limit of zero pressure. The minimum conductivity is Cahill's estimate of what vibrations alone would carry in the same solid fully disordered, at high temperature, and isn't the crystal's.", "An elastically stable crystal can still have unstable vibrations.", "With 4f held in the core, any softening from those electrons' order or their response to a strain is left out. In our tests on 19 such crystals of trivalent lanthanides, eight of them elements, the bulk modulus was typically 4% from the measured one.", "The remaining notes are on the crystal's structure and ground state.", "Nd is calculated as trivalent, with its 4f electrons held in the core, so their moment and levels are left out. Its PAW file is pslibrary's, regenerated with an added f projector that was set by agreement with VASP.", "The gap in r²SCAN is usually too narrow, but the 4f levels that are left out, above all Pr's and Tb's, can really lie inside a wide gap, and make the real one narrower still."], "structure": {"cell": {"a": 9.132, "b": 6.081, "c": 8.291, "beta": 103.38}, "sites": [["Ba", "4e", 0.1465, 0.2486, 0.0288], ["Nd", "4e", 0.4525, 0.7475, 0.6068], ["In", "4e", 0.1678, 0.7443, 0.2938], ["O", "4e", 0.0141, 0.0137, 0.2273], ["O", "4e", 0.1819, 0.6928, 0.0475], ["O", "4e", 0.3492, 0.0075, 0.8753], ["O", "4e", 0.3865, 0.5471, 0.831]], "relaxed_in": "r²SCAN", "starting_structure": "a measured one from the Crystallography Open Database"}, "values": {"bulk_modulus_GPa": 111, "shear_modulus_GPa": 48.3, "young_modulus_GPa": 127, "poisson_ratio": 0.31, "elastically_stable": true, "elastic_constants_GPa": {"C11": 194, "C12": 76.4, "C13": 84.1, "C22": 206, "C23": 58.8, "C33": 170, "C44": 43.6, "C55": 56.6, "C66": 33.5, "C15": -4.1, "C25": 3.8, "C35": 16.8, "C46": 0.3}, "density_g_per_cm3": 6.83, "hydrostatic_bulk_modulus_GPa": 110, "bulk_modulus_bounds_GPa": [110, 112], "shear_modulus_bounds_GPa": [46.5, 50.2], "universal_anisotropy_index": 0.41, "bulk_over_shear_modulus": 2.3, "young_moduli_along_x_y_z_GPa": [138, 171, 124], "linear_compressibilities_along_x_y_z_per_TPa": [2.31, 2.92, 3.84], "longitudinal_sound_speed_km_per_s": 5.07, "transverse_sound_speed_km_per_s": 2.66, "mean_sound_speed_km_per_s": 2.98, "debye_temperature_K": 352, "minimum_lattice_thermal_conductivity_W_per_m_K": 0.91}, "ground_state": {"method": "r²SCAN", "program": "our DFT code", "energy_above_hull_meV_per_atom": 0, "magnetic_order_without_4f_moments": "none"}, "run_times": {"this_property": ["Our DFT code, r²SCAN relaxation in a fixed cell for the elastic constants, 9 runs (28 atoms, 48 k-points): from 77 s to 8.7 min (both of those: 5 steps) on 4 vCPUs, summing to 27 min."]}}